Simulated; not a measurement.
{"formula": "ZrV2O7", "space_group": "Pa-3", "property": "large polarons", "method": {"name": "r²SCAN, by Fröhlich's model and Feynman's solution of it, from the band masses, the Born charges and the vibrations at Γ", "program": "dft", "known_error": "In our tests on six simple semiconductors and halides, the electrons' coupling lay within 20% of the value that follows from measurements in five (listed by Devreese, arXiv:cond-mat/0004497) and was half of it in CuCl (whose measured phonon we took from memory), and holes, edges of d or f bands and compounds of Pb, Bi or Po weren't tested."}, "notes": ["Masses are in electron masses, at the polar phonons' energy from each band edge, and α is the Fröhlich coupling. The model leaves out short-range forces, which can trap a carrier whatever its α.", "Here k is in the reciprocal vectors of the cell that is given.", "The remaining notes are on the crystal's structure and ground state.", "In our tests on thirteen oxides of pentavalent V, the gap in r²SCAN was from 13% narrower than the measured one to 30% wider, and more often wider."], "structure": {"cell": {"a": 8.914}, "sites": [["Zr", "4a", 0, 0, 0], ["V", "8c", 0.3858, 0.3858, 0.3858], ["O", "4b", 0.5, 0.5, 0.5], ["O", "24d", 0.0635, 0.7051, 0.4082]], "relaxed_in": "r²SCAN", "starting_structure": "a calculated one from the Materials Project"}, "values": {"electron_frohlich_coupling": 2.82, "electron_polaron_binding_meV": 215, "electron_polaron_mass_m_e": 1.7, "hole_frohlich_coupling": null, "hole_polaron_binding_meV": null, "hole_polaron_mass_m_e": null, "mean_longitudinal_polar_phonon_meV": 73}, "ground_state": {"method": "r²SCAN", "program": "dft", "energy_above_hull_meV_per_atom": 0, "magnetic_order": "none"}, "notes_on_the_results": {"notes": ["ε∞ is 3.86 and ε₀ is 16.8, and 1/ε∞ − 1/ε₀, as a mean over directions, is 0.200. The longitudinal polar modes that screen most lie between 37 and 127 meV. One mean stands for them only roughly.", "Electrons, at Γ: the conductivity mass is 0.95, and α uses ⟨√m⟩² = 0.95, over 3 bands. Summed over the polar modes, α is 2.82, and with a mean phonon of 73 meV the length √(ħ/2mω) is 7.4 Å. The polaron is bound by 215 meV, and its mass is 1.7. The bands' mixing, which is left out, would make the polaron heavier.", "Holes, at a point near k = (0.3, 0, 0): their bands are flat in some direction, so they have no mass, and the model doesn't apply."]}, "run_times": {"this_property": ["r²SCAN DFPT Γ-point phonons, permittivity and Born charges with their ground state (40 atoms, 3×3×3 k-mesh, 4×4×4 k-mesh for the field's response in a reduced basis): 12 min on 16 vCPUs (AMD EPYC).", "r²SCAN single point with band energies, 2 runs (40 atoms, 3×3×3 k-mesh): 47 s (bands at 56 k-points) and 71 s (bands at 98 k-points) on 16 vCPUs.", "Together these used 3.8 vCPU-hours."]}}